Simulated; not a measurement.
{"formula": "NaBa2Cu3O6", "space_group": "Fmmm", "property": "altermagnetism and spin splitting", "method": {"name": "r²SCAN", "program": "dft", "known_error": "Its classing of a given order agreed with a second analysis for all 137 antiferromagnets in our tests, so it is as sure as the calculated order and structure."}, "notes": ["In the calculated order, spins are parallel out to 2.54 Å, and opposed in all of the Cu2–Cu2 pairs at 3.35 Å and in all at 4.28 Å. An element's sites are numbered as they come in the structure. The real crystal's pattern can be another.", "The remaining notes are on the crystal's structure and ground state.", "r²SCAN can choose the wrong magnetic order, or give one to a crystal that really has none."], "caution": "The crystal's structure or ground state is in some doubt; see the notes after the results.", "values": {"is_altermagnet": false, "largest_spin_moment_within_a_sphere_μB": 0.59, "best_other_order_less_best_altermagnet_meV_per_magnetic_atom": -16}, "structure": {"cell": {"a": 8.404, "b": 11.4, "c": 14.388}, "sites": [["Na", "8i", 0, 0, 0.1696], ["Ba", "8f", 0.25, 0.25, 0.25], ["Ba", "8h", 0, 0.2684, 0], ["Cu", "8g", 0.1906, 0, 0], ["Cu", "16n", 0.1514, 0, 0.3513], ["O", "16m", 0, 0.1166, 0.311], ["O", "32p", 0.2016, 0.1111, 0.0921]], "relaxed_in": "r²SCAN", "starting_structure": "a measured one from the Crystallography Open Database"}, "ground_state": {"method": "r²SCAN", "program": "dft", "energy_above_hull_meV_per_atom": 0, "magnetic_order": "antiferromagnetic"}, "notes_on_the_results": {"notes": ["It isn't an altermagnet, since a translation takes one spin's atoms to the other's, which makes the two spins' bands the same at every k-point. Of the orders that were searched, the best altermagnet lies 16 meV per magnetic atom higher. That compares the best order of each sort on the structure and k-points of the search's rougher runs, and so leaves out what each gains by relaxing.", "The remaining notes are on the crystal's structure and ground state.", "Without a U, the gap in r²SCAN of a compound with moments on an open d shell can be several times too narrow."]}}